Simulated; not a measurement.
{"material": "amorphous Sn₅₃Zn₄₇ oxide", "family": "amorphous oxide semiconductors", "design": {"base": "Sn", "second": "Zn", "second_percent": 47, "third": null, "third_percent": 0, "fourth": null, "fourth_percent": 0}, "nominal_atomic_percent": {"O": 60.47, "Sn": 20.95, "Zn": 18.58}, "method": "One cell of this glass, which learned potentials quenched from the melt and DFT then relaxed. One cell's values scatter about the glass's. Springs kept the hot anions from pairing. So fast a quench leaves more disorder than a real glass has, and the composition may really crystallise or unmix. VASP then calculated the cells in r²SCAN+rVV10 at one k-point, without spin. A cell counts as relaxed if no force is over 0.15 eV/Å. A learned potential proposes how the ions follow a strain or a field, and directions in which it slides are pinned. That can leave one cell's modulus a fifth too high. The moduli are Voigt's averages, an upper bound. Neighbours are counted within 1.32 times the cation's usual distance to its three nearest anions, and their means are over the cations. The mean bond length averages each kind of bond's median. The formation energy is from the elements' crystals and molecules, whose runs had their own cutoff and k-meshes, with no correction. The electrons' responses are plain r²SCAN's. ε∞ is from our DFT code, by perturbation theory on a 3×3×3 mesh, with the cells as VASP had relaxed them. The ions' part of κ is VASP's, with Born charges from a finite field at one k-point. The spectrum is VASP's, of independent electrons on a 3×3×3 mesh, with the empty bands raised by HSE06's shift. Tauc's line is fitted where α is 30,000 to 200,000 per cm, and no gap is given where it ends well below the cells' lowest transitions. The index is at 633 nm, from our DFT code's ε∞, with that spectrum's dispersion.", "check_against_measurements": {"summary": "Against measurements on dense films and bulk glasses of oxides and oxynitrides, this method's mean error, and its root-mean-square error in a change, were: density 1% low and 5% (45 cases); Young's modulus 18% low and 21% (29 cases); index 1% high and 3% (34 cases); dielectric constant κ 3% low and 37% (76 cases); Tauc gap 13% low and 23% (31 cases, and 1 with no value). Over amorphous materials of all sorts, they were 1% high and 2% for 50 bond lengths, and 1% high and 13% for 53 coordination numbers. No formation energy or thermal conductivity was compared. Those cases had ε∞ from VASP's finite field at one k-point, so the index and κ with our DFT code's ε∞ haven't been compared with measurements.", "properties": {"density": {"bar": "met", "least_change_taken_as_resolved": "12%"}, "Young's modulus": {"bar": "missed, with an error in a change of 21% (23% among films), against a bar of 11% and 64% for predicting no change", "least_change_taken_as_resolved": "26%"}, "refractive index": {"bar": "missed, with an error in a change of 4.1% among films, against a bar of 3.5% and 19% for predicting no change", "least_change_taken_as_resolved": "7%"}, "dielectric constant κ": {"bar": "missed, with an error in a change of 37% (45% among films), against a bar of 15% and 90% for predicting no change", "least_change_taken_as_resolved": "57%"}, "mean bond length": {"bar": "missed, with an error in a change of 2.7% among films, against a bar of 2% and 22% for predicting no change", "least_change_taken_as_resolved": "4%"}, "mean coordination number": {"bar": "missed, with an error in a change of 13% (15% among films), against a bar of 10% and 69% for predicting no change", "least_change_taken_as_resolved": "17%"}}}, "atoms_in_the_cell": {"O": 61, "Sn": 21, "Zn": 19}, "density_g_per_cm3": 6.211, "youngs_modulus_gpa": 108.757, "mean_coordination": 5.175, "mean_bond_length_angstrom": 2.035, "formation_energy_ev_per_atom": -1.698, "static_dielectric_constant": 14.706, "refractive_index": 2.117, "bulk_modulus_gpa": 108.691, "shear_modulus_gpa": 40.787, "electronic_dielectric_constant": 4.238, "hse06_gap_between_levels_at_gamma_ev": 2.17, "failures": [], "structure_from_the_learned_potential": {"cubic_cell_side_angstrom": 10.813, "positions_angstrom": {"O": [[5.463, 8.535, 4.617], [7.359, 0.049, 8.168], [8.875, 7.725, 3.733], [0.896, 7.988, 4.465], [0.083, 3.559, 6.088], [3.195, 8.56, 2.498], [4.115, 4.216, 7.552], [5.417, 1.441, 5.969], [1.411, 0.95, 9.929], [10.7, 6.902, 1.712], [1.551, 4.071, 3.181], [2.614, 2.133, 6.645], [3.854, 10.382, 0.807], [4.365, 0.65, 8.917], [1.082, 1.649, 4.452], [7.84, 7.126, 0.49], [2.748, 1.678, 1.94], [6.597, 6.297, 3.336], [1.541, 9.656, 7.364], [3.105, 10.448, 4.777], [8.909, 2.263, 4.128], [7.558, 3.959, 0.56], [9.798, 9.085, 7.839], [4.897, 0.55, 3.149], [9.674, 10.289, 10.264], [1.961, 5.287, 5.779], [5.901, 6.182, 6.178], [3.981, 3.425, 4.376], [2.292, 5.721, 0.146], [0.922, 10.263, 2.307], [7.101, 8.125, 9.042], [9.935, 10.346, 5.321], [8.442, 1.601, 6.58], [4.729, 7.127, 0.942], [6.319, 2.978, 8.789], [1.249, 4.024, 8.663], [7.788, 0.953, 1.773], [5.072, 9.598, 6.983], [10.173, 2.249, 1.511], [6.652, 3.923, 5.824], [10.153, 6.684, 6.674], [3.145, 7.746, 6.326], [4.749, 4.246, 1.552], [6.604, 10.08, 10.59], [6.439, 9.117, 2.295], [7.203, 10.694, 4.866], [0.077, 0.96, 7.524], [5.204, 5.372, 9.607], [9.236, 9.514, 1.932], [1.545, 8.659, 9.905], [3.643, 3.128, 10.107], [6.506, 2.894, 3.263], [3.885, 6.166, 3.583], [5.237, 1.81, 0.769], [4.297, 8.439, 9.332], [9.373, 2.838, 9.359], [7.805, 5.436, 8.292], [9.991, 6.244, 9.429], [1.953, 6.394, 8.404], [7.843, 8.249, 6.448], [9.175, 4.746, 2.658]], "Sn": [[0.559, 5.24, 7.226], [10.241, 1.678, 5.631], [5.686, 3.628, 10.644], [2.693, 8.227, 8.159], [5.734, 9.888, 8.829], [7.107, 2.155, 5.106], [2.076, 3.398, 5.145], [8.715, 7.247, 8.083], [5.105, 10.462, 5.148], [8.357, 2.878, 2.184], [3.299, 1.201, 10.544], [0.339, 10.236, 8.976], [8.371, 10.194, 6.605], [2.835, 10.508, 2.764], [4.54, 2.61, 2.669], [6.021, 0.055, 1.442], [10.738, 8.592, 2.869], [3.039, 4.84, 9.224], [8.318, 6.474, 2.237], [6.084, 4.711, 7.6], [5.06, 7.699, 2.837]], "Zn": [[4.348, 2.158, 7.516], [9.804, 0.42, 1.115], [0.338, 2.377, 8.879], [0.926, 2.309, 2.537], [3.398, 5.606, 1.698], [0.705, 6.804, 10.478], [0.081, 8.603, 6.102], [6.064, 7.02, 10.333], [5.017, 7.768, 6.407], [5.297, 4.968, 4.61], [0.266, 5.245, 2.642], [8.28, 9.002, 10.784], [2.477, 6.877, 4.746], [7.32, 7.163, 5.003], [8.001, 9.683, 3.402], [2.052, 0.385, 6.253], [8.858, 4.599, 9.805], [7.978, 1.869, 8.58], [3.345, 8.48, 0.37]]}}, "structure_relaxed_by_dft": {"cubic_cell_side_angstrom": 10.8, "positions_angstrom": {"O": [[5.444, 8.532, 4.603], [7.349, 0.05, 8.156], [8.869, 7.692, 3.72], [0.893, 7.979, 4.46], [0.07, 3.557, 6.066], [3.173, 8.552, 2.519], [4.097, 4.22, 7.531], [5.412, 1.446, 5.973], [1.411, 0.937, 9.918], [10.729, 6.906, 1.693], [1.592, 4.088, 3.153], [2.61, 2.136, 6.636], [3.844, 10.362, 0.809], [4.356, 0.644, 8.914], [1.089, 1.663, 4.424], [7.822, 7.11, 0.485], [2.749, 1.684, 1.931], [6.579, 6.273, 3.332], [1.544, 9.629, 7.365], [3.089, 10.465, 4.777], [8.905, 2.264, 4.119], [7.548, 3.968, 0.572], [9.783, 9.074, 7.835], [4.896, 0.55, 3.151], [9.668, 10.266, 10.254], [1.956, 5.282, 5.765], [5.91, 6.176, 6.165], [3.988, 3.414, 4.374], [2.273, 5.7, 0.144], [0.91, 10.257, 2.289], [7.084, 8.117, 9.026], [9.925, 10.332, 5.297], [8.443, 1.603, 6.577], [4.703, 7.114, 0.941], [6.306, 2.973, 8.779], [1.237, 4.012, 8.65], [7.782, 0.948, 1.779], [5.061, 9.596, 6.972], [10.164, 2.251, 1.495], [6.667, 3.917, 5.824], [10.139, 6.674, 6.674], [3.154, 7.737, 6.318], [4.744, 4.246, 1.551], [6.606, 10.084, 10.574], [6.426, 9.097, 2.286], [7.19, 10.689, 4.864], [0.092, 0.952, 7.504], [5.186, 5.368, 9.59], [9.218, 9.495, 1.93], [1.557, 8.643, 9.908], [3.632, 3.126, 10.096], [6.503, 2.898, 3.265], [3.876, 6.152, 3.578], [5.24, 1.81, 0.763], [4.299, 8.422, 9.319], [9.357, 2.833, 9.363], [7.79, 5.428, 8.283], [9.959, 6.253, 9.436], [1.939, 6.382, 8.38], [7.83, 8.242, 6.438], [9.187, 4.737, 2.642]], "Sn": [[0.553, 5.22, 7.203], [10.233, 1.677, 5.611], [5.681, 3.631, 10.631], [2.698, 8.202, 8.152], [5.73, 9.871, 8.819], [7.104, 2.149, 5.106], [2.088, 3.396, 5.132], [8.697, 7.239, 8.079], [5.09, 10.458, 5.142], [8.354, 2.871, 2.183], [3.295, 1.201, 10.539], [0.343, 10.215, 8.967], [8.366, 10.181, 6.597], [2.821, 10.503, 2.764], [4.543, 2.607, 2.664], [6.015, 0.054, 1.442], [10.725, 8.581, 2.865], [3.024, 4.833, 9.211], [8.288, 6.446, 2.228], [6.068, 4.708, 7.588], [5.039, 7.684, 2.83]], "Zn": [[4.346, 2.157, 7.517], [9.806, 0.414, 1.117], [0.335, 2.361, 8.887], [0.933, 2.33, 2.507], [3.347, 5.567, 1.719], [0.689, 6.801, 10.487], [0.087, 8.588, 6.103], [6.04, 7.016, 10.318], [5.033, 7.765, 6.394], [5.308, 4.959, 4.588], [0.286, 5.253, 2.624], [8.268, 8.992, 10.787], [2.478, 6.876, 4.736], [7.331, 7.136, 4.995], [7.979, 9.682, 3.398], [2.034, 0.383, 6.27], [8.851, 4.604, 9.801], [7.967, 1.869, 8.571], [3.315, 8.457, 0.374]]}}, "run_times": ["melt and quench on the learned potential PET-MAD-S 1.6, 6 runs (99 to 101 atoms): 5,002 to 11,891 s each on 4 vCPUs (AMD EPYC, Intel Xeon).", "r²SCAN response to a field in our DFT code, 4 runs (99 to 101 atoms): 26 to 30 s each on one H100."]}